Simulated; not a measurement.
{"formula": "MgGa2Te4", "space_group": "P-42m", "property": "refractive index and optical absorption", "method": {"name": "r²SCAN+rVV10 by independent particles, moved to HSE06's gap, without excitons, local fields, phonons or spin–orbit coupling", "program": "dft", "known_error": "In our tests on 54 crystals with direct gaps over 1.2 eV, it missed the refractive index measured below the gap by 3% on average, while Abbe numbers were about a quarter too high, and absorption near the edge was often only half the measured."}, "notes": ["If p, d or f levels of Te form a band edge, spin–orbit coupling mixes them, which can shrink the spread between polarisations.", "The onsets share the error of HSE06's gap. In our tests on 150 semiconductors to which it gave 1 to 4 eV, HSE06 missed the measured gap by 0.3 eV on average, and was up to about 1 eV too narrow in ionic ones.", "The remaining notes are on the crystal's structure and ground state.", "Without spin–orbit coupling, a narrow gap in r²SCAN+rVV10 of a compound of Sb, Te, Hg or Tl can be too wide as well as too narrow.", "With spin–orbit coupling a gap in r²SCAN+rVV10 is usually too narrow, so it needn't be nearer the real one than the gap without."], "caution": "Some of these results are doubtful; see the notes after them.", "structure": {"cell": {"a": 5.962, "c": 6.263}, "sites": [["Mg", "1a", 0, 0, 0], ["Ga", "2f", 0.5, 0, 0.5], ["Te", "4n", 0.2722, 0.2722, 0.2463]], "relaxed_in": "r²SCAN+rVV10", "starting_structure": "a calculated one from the Alexandria database"}, "values": {"refractive_index_at_long_wavelengths": 2.81, "electronic_permittivity": 7.87, "refractive_index_at_589_nm": 3.21, "birefringence_at_long_wavelengths": 0.004, "birefringence_at_589_nm": 0.003, "abbe_number": null, "onset_of_direct_absorption_at_1_per_μm_eV": 1.63, "onset_above_band_gap_eV": 0.15, "onset_of_direct_absorption_at_10_per_μm_eV": 2.44, "direct_absorption_at_589_nm_per_μm": 4.7, "efficiency_of_an_ideal_solar_cell_0.5_μm_thick_by_direct_absorption_percent": 27.6}, "ground_state": {"method": "r²SCAN+rVV10", "program": "dft", "energy_above_hull_meV_per_atom": 20, "magnetic_order": "none"}, "notes_on_the_results": {"notes": ["Every transition is moved up by 0.41 eV, which makes the least direct gap 1.49 eV, as in HSE06. That is also its band gap, to within 0.02 eV.", "The transition across r²SCAN+rVV10's least direct gap, at Γ, is allowed: its Kane energy 2|p|²/m is 2.17 eV, as a mean over polarisations (3.3 across c and 0.00 along c). That is summed over the 2 transitions within about 0.03 eV of the lowest.", "Some polarisation reaches 1 per μm at 1.55 eV, and at 1.73 eV all of them do, a spread of 0.18 eV. By axis, it is first reached at 1.55 eV across c and 1.73 eV along c.", "Up to 8 eV, the mean ε₂, smoothed by 0.1 eV, has peaks of 11 at 4.2 eV and 14 at 5.5 eV.", "Light of 589 nm lies above the direct gap, so the index there is the real part of a complex one, which we haven't tested and which can change fast with the wavelength. The mean index rises by 0.1232 from 656 to 486 nm, for an Abbe number of 17.9, which doesn't count, since the crystal absorbs at or near those wavelengths.", "Sunlight (AM1.5G) offers 29.5 mA/cm² above the band gap of 1.48 eV, of which a film 500 nm thick on a mirror, with no reflection at its front, absorbs 25.4. With only the radiative loss of a perfect absorber with that gap, a film's efficiency would be 27.6%.", "Spin–orbit coupling, which is left out, narrows the least direct gap by 0.27 eV, and may move the onsets by as much. The absorption at 589 nm could then be much stronger.", "The remaining notes are on the crystal's structure and ground state.", "The crystal lies 20 meV per atom above another structure of this formula, one built by analogy with a form of ZnGa₂Te₄, in space group I-4."]}, "run_times": {"this_property": ["HSE06 single point with band energies (7 atoms, 5×5×5 k-mesh, bands at 3 k-points): 27 s on 16 vCPUs (AMD EPYC).", "r²SCAN+rVV10 single point with independent-particle optics (7 atoms, 5×5×5 k-mesh, 90 bands, k·p interpolation between the k-points): 20 s on 4 vCPUs (AMD EPYC).", "r²SCAN+rVV10 single point with independent-particle optics (7 atoms, 5×5×5 k-mesh, 1 k-point for the optics, 12 empty bands): 12 s on 4 vCPUs (AMD EPYC).", "Together these used 9.3 vCPU-minutes."]}}